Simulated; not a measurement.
{"formula": "PbO", "space_group": "P4/nmm", "property": "point defect", "of": {"defect": "F on O's site"}, "method": {"name": "r²SCAN+rVV10 supercell at one k-point, searched from several starting structures in PBEsol, corrected for its size, and set against HSE06's band edges, with the energies of the states that are stable or nearly so from a larger supercell of 100 atoms", "program": "VASP 6.6.1, with our DFT code for the band edges and the permittivity, and pydefect 0.10.1 for the correction", "known_error": "Twenty donors' levels were 0.15 eV from measured ones on average, but the seven deeper than 0.1 eV were 0.4 off and the worst 1.4; formation energies were 0.5 eV off for Schottky and Frenkel pairs, nearly all in halides, and a like calculation of neutral oxygen vacancies was 0.8 eV off; those tests had no larger supercell."}, "notes": ["Charges from +1 to −1 were calculated, in a supercell of 48 atoms whose images lie 10.2 Å apart. There, at one mean-value k-point, away from Γ, VASP relaxed eleven defect structures with PBEsol, and then, with r²SCAN+rVV10, the best at each charge that the defect held. A relaxation stops, often at its first step in the second functional, once it is predicted to gain under 4 meV more in the first or 8 meV in the second, and that gain is counted. One that runs out of steps may have up to 50 meV left. The size correction (after Kumagai and Oba) uses a static permittivity of 8.5 to 19.5 by axis.", "Only the nearest neighbours are listed, so longer bonds may be left out.", "The remaining notes are on the crystal's structure and ground state.", "The gap in r²SCAN+rVV10 is typically 20 to 30% too narrow, by our tests."], "caution": "Some of these results are doubtful; see the notes after them.", "values": {"host_band_gap_eV": 1.89, "stable_charges": [1, 0], "further_charges_may_be_stable": true, "transition_levels": [{"charges": "+1/0", "above_valence_band_eV": 1.87, "below_conduction_band_eV": 0.02, "kind": "shallow donor"}], "formation_energy_with_fermi_level_at_valence_band_top_eV": {"+1": -1.04, "0": 0.83}, "formation_energy_with_fermi_level_in_mid_gap_eV": -0.09, "growth_for_these_energies": {"favours_the_defect": "most", "chemical_potentials_from_elements_at_0_K_eV": {"F": -3.89, "O": -2.54}, "in_equilibrium_with": ["elemental Pb", "solid Pb₂OF₂ from the Materials Project"]}}, "structure": {"origin_choice": 2, "cell": {"a": 3.979, "c": 5.012}, "sites": [["Pb", "2c", 0.25, 0.25, 0.2363], ["O", "2a", 0.75, 0.25, 0]], "relaxed_in": "r²SCAN+rVV10", "starting_structure": "a measured one from the Crystallography Open Database"}, "ground_state": {"method": "r²SCAN+rVV10", "program": "our DFT code", "energy_above_hull_meV_per_atom": 0, "magnetic_order": "none"}, "notes_on_the_results": {"notes": ["Aligned by the mean electrostatic potential, HSE06's valence-band top lies 0.26 eV below r²SCAN+rVV10's, and its conduction-band bottom 0.13 eV above r²SCAN+rVV10's, whose gap is 1.50 eV with the supercell's settings. These values leave out spin–orbit coupling, which narrows the ground state's gap by 0.05 eV. Unless it is said below, a deep level stays put while those edges move, so its depth changes by that edge's shift.", "With r²SCAN+rVV10, VASP also relaxed the states that are stable or nearly so in a larger supercell, of 100 atoms whose images lie 12.9 Å apart, and corrected them likewise. That changed their energies by 0.00 eV at +1. The results include those changes, while the structures and any other state's energy are the first cell's. Counting from the valence-band top, the first cell alone gave (+1/0) shallow, about 0.021 eV from the conduction-band bottom by a hydrogen-like model.", "The level (+1/0) is shallow: no deeper state of its electron was found by a search that began in PBEsol, and a hydrogen-like model with a calculated band mass of 0.34 free-electron masses binds it by roughly 0.021 eV.", "At a charge of +1, it has 4 Pb at 2.45 Å and 4 O at 2.73 Å, where O had 4 Pb at 2.32 Å and 4 O at 2.81 Å.", "At a charge of −1 the extra electrons spread widely from each of the search's usual starting structures that settled in PBEsol, whose conduction band lies too low. So four distorted starting structures were relaxed again at a k-point where that band lies 0.38 eV higher. The lowest structure that kept those electrons localised wasn't the best at that charge back at the usual k-point. A DX centre isn't ruled out.", "With the Fermi level at the valence-band top, the formation energy is 3.92 eV at a charge of −1. By these runs that charge is never stable, and in a larger cell the defect may not keep it.", "F₂ and O₂ are taken as no richer than at 1000 K and 1 bar, and all else is at 0 K. With the Fermi level less than 1.04 eV above the valence-band top its energy is below zero, so it would form until it had pushed the Fermi level back."]}, "run_times": {"this_property": ["Our DFT code, r²SCAN single point, 2 runs (4 atoms): 4 s (108 k-points) and 4 s (490 k-points) on 4 vCPUs (Intel Xeon).", "Our DFT code, r²SCAN single point with band energies, 3 runs (4 atoms): from 3 s (108 k-points, bands at 89 k-points) to 5 s (216 k-points, bands at 4 k-points) on 4 vCPUs, summing to 12 s.", "Our DFT code, HSE06 single point with band energies (4 atoms, 108 k-points, bands at 1 k-point): 11 s on 16 vCPUs (AMD EPYC).", "Our DFT code, r²SCAN DFPT Γ-point phonons, permittivity and Born charges with their ground state (4 atoms, 192 k-points, further k-points of its own for the field's response): 22 s on 4 vCPUs (AMD EPYC).", "pydefect, finite-size charge corrections, 12 runs: 2 to 3 s each on 4 vCPUs, summing to 31 s.", "Its runs, timed or not, include those on the perfect crystal, and any on an element, but not those behind its hull of competing phases."]}}